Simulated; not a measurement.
{"formula": "Li3Y3HfSe8", "space_group": "R-3m", "property": "effective masses", "method": {"name": "r²SCAN without spin–orbit coupling or phonons, as the bare bands' conductivity masses, averaged over each edge's carriers at 300 K", "program": "The DFT code and BoltzTraP2 26.3.1", "known_error": "In our tests against HSE06 with spin–orbit coupling, r²SCAN's mean masses were 8% off for the electrons of 12 semiconductors and 13% off for the holes of nine, which were mostly too light."}, "notes": ["A carrier's mass is the harmonic mean over directions.", "The distance to the next band is the least at one k-point, among the states within 0.1 eV of the edge.", "Coordinates of k are in the reciprocal axes of the conventional cell.", "The remaining notes are on the crystal's structure and ground state.", "The gap in r²SCAN is typically 20 to 30% too narrow, by our tests.", "With spin–orbit coupling a gap in r²SCAN is usually too narrow, so it needn't be nearer the real one than the gap without."], "structure": {"cell": {"a": 8.045, "c": 19.443}, "sites": [["Li", "9d", 0.5, 0, 0.5], ["Y", "9e", 0.5, 0, 0], ["Hf", "3a", 0, 0, 0], ["Se", "6c", 0, 0, 0.249], ["Se", "18h", 0.1577, 0.8423, 0.0807]], "relaxed_in": "r²SCAN", "starting_structure": "a calculated one from the Alexandria database"}, "values": {"electron_mass_mₑ": 0.59, "electron_masses_by_direction_mₑ": {"in the ab plane": 0.46, "along c": 1.4}, "electron_density_of_states_mass_mₑ": 0.61, "effective_density_of_conduction_states_at_300_K_per_cm3": 1.2e+19, "conduction_bottom_at": "Γ", "distance_to_the_next_conduction_band_eV": 0.11, "hole_mass_mₑ": 0.85, "hole_masses_by_direction_mₑ": {"in the ab plane": 1.9, "along c": 0.41}, "hole_density_of_states_mass_mₑ": 2.5, "effective_density_of_valence_states_at_300_K_per_cm3": 1e+20, "valence_top_at": "near k = (0.09, 0.07, 0)", "distance_to_the_next_valence_band_eV": 0.0}, "ground_state": {"method": "r²SCAN", "program": "dft", "energy_above_hull_meV_per_atom": 3, "magnetic_order": "none"}, "run_times": {"this_property": ["r²SCAN single point with band energies, 3 runs (15 atoms, 3×3×3 k-mesh): from 14 s (bands at 1 k-point) to 29 s (bands at 26 k-points) on 4 vCPUs (Intel Xeon), summing to 66 s.", "r²SCAN single point with band energies, 4 runs (15 atoms, 3×3×3 k-mesh): from 19 s (bands at 135 k-points) to 37 s (bands at 320 k-points) on 16 vCPUs (Intel Xeon), summing to 1.9 min.", "BoltzTraP2, band interpolation and Boltzmann transport (15 atoms, 6 bands, 352 irreducible k-points): 13 s on 4 vCPUs (AMD EPYC).", "Together these used 35 vCPU-minutes."]}}